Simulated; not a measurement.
{"formula": "SrMg2S3", "space_group": "P-3m1", "property": "spin–orbit splittings at the band edges", "method": {"name": "r²SCAN with spin–orbit coupling", "program": "dft", "known_error": "In our tests on 11 semiconductors with no atom heavier than tellurium, r²SCAN's split-off energies were typically 5% under the measured ones (in Carrier and Wei, arXiv:cond-mat/0403409), while its gaps are usually too narrow, and its spin splittings have had only one test against measurement (Sakano et al., arXiv:1205.3005)."}, "notes": ["The bands, and so the gap, were made self-consistent with spin–orbit coupling, with no atom moved.", "The crystal has an inversion, which with time reversal keeps every level twofold, so no band's spins are split.", "The remaining notes are on the crystal's structure and ground state.", "The gap in r²SCAN is typically 20 to 30% too narrow, by our tests."], "values": {"r²SCAN_gap_without_the_coupling_eV": 3.0, "r²SCAN_gap_with_the_coupling_eV": 3.0, "valence_top_at": "Γ", "conduction_bottom_at": "M", "valence_spin_splitting_meV": 0, "valence_spin_splitting_coefficient_α_eV_Å": 0, "conduction_spin_splitting_meV": 0, "conduction_spin_splitting_coefficient_α_eV_Å": 0}, "structure": {"cell": {"a": 3.875, "c": 9.542}, "sites": [["Sr", "1a", 0, 0, 0], ["Mg", "2d", "1/3", "2/3", 0.3461], ["S", "1b", 0, 0, 0.5], ["S", "2d", "1/3", "2/3", 0.8029]], "relaxed_in": "r²SCAN", "starting_structure": "a calculated one from the Open Quantum Materials Database"}, "ground_state": {"method": "r²SCAN", "program": "dft", "energy_above_hull_meV_per_atom": 76, "magnetic_order": "none"}, "notes_on_the_results": {"notes": ["Without the coupling, the valence edge at Γ has three levels within 213 meV. With it, the second pair of levels there lies 191 meV lower than the first, and the third 260 meV lower. The closest fit to one threefold level has a split-off energy of 93 meV. That doesn't count as a value, since unrelated levels can fit an energy so far under their spread by chance.", "Without the coupling, the conduction edge isn't a threefold level that lies clear of the other bands, so it gets no split-off energy."]}, "run_times": {"this_property": ["r²SCAN+SOC single point with band energies (6 atoms, 72 k-points, with a search for the band edges over many further k-points): 11 s on 16 vCPUs (AMD EPYC)."]}}